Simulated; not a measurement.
{"title": "FNO breaking the last Si–O back bond of (*O)SiF₃, on α-quartz SiO₂(0001) with 9.7 geminal silanols per nm² (after 1 HF)", "sort": "cleavage of the last back bond", "process": "chemical etching, by neutral molecules or atoms in a vacuum, with no ions, light or solvent", "equation": "(*O)SiF₃ + FNO(g) → *ONO + SiF₄(g)", "notation": "A star marks an atom that is bound to the rest of the solid, a dot a dangling bond, and (g) one molecule or atom in the gas.", "surface": "α-quartz SiO₂(0001) with 9.7 geminal silanols per nm². On the reacting Si atom, F and F took the place of OH and OH. The surface had already been through (*O)₂SiF₂ + HF(g) → (*O)SiF₃ + *OH. Each earlier step gave the lowest such product that a search found, whatever its barrier.", "molecules": ["FNO, nitrosyl fluoride"], "series": [{"series": "A molecule breaks one of a surface atom's bonds (the proton's relay: none; the surface: α-quartz SiO₂(0001) with 9.7 geminal silanols per nm²; the site: 1; the bond: to *O (a back bond); the atom's end groups: F₃; the atom's bonds to the solid: 1; the earlier steps: 1 × HF)", "what_changes": "the etchant", "here": "FNO"}, {"series": "A molecule breaks one of a surface atom's bonds (the etchant: FNO; the proton's relay: none; the atom's end groups: F₃; the atom's bonds to the solid: 1; the earlier steps: 1 × HF; the kind of bond: one to the solid)", "what_changes": "the surface and its site", "here": "α-quartz SiO₂(0001) with 9.7 geminal silanols per nm²; site 1; (*O)SiF₃; bond to *O (a back bond)"}, {"series": "A molecule breaks one of a surface atom's bonds (the etchant: FNO; the proton's relay: none; the surface: α-quartz SiO₂(0001) with 9.7 geminal silanols per nm²; the site: 1; the atom's end groups at first: F₂; the kind of bond: one to the solid; the earlier steps' gas: HF)", "what_changes": "the number of earlier steps on that atom", "here": "1, (*O)SiF₃, bond to *O (a back bond)"}], "method": {"slab": "The slab was cut from the bulk crystal, with five planes of Si. Its lowest layers are held at the bulk's places, and their cut bonds are capped with OH. Its top was annealed with the learned potential PET-MAD-S 1.6, and r²SCAN+rVV10 then chose among several forms. For this record DFT relaxed all but the 56 held atoms of the slab's 147 (Si₃₅H₂₇O₈₂F₃), in a periodic cell of 12.88 by 12.88 Å at 120° (1.44 nm²) that is 27.5 Å high. The cell's sides and the held atoms' places were set beforehand, with our DFT code, another plane-wave PAW code.", "dft": "Plane-wave PAW DFT in VASP 6.6.1, with a cutoff of 500 eV, the Γ point alone, Gaussian smearing of 0.01 eV and a dipole correction. Each gas is one molecule in a box, at the same cutoff. The PAW datasets are VASP's F_GW_new, H_GW, N_GW_new, O_GW_new and Si, whose projectors are applied in real space on slabs. Structures were converged on r²SCAN+rVV10's own forces, to 0.03 eV/Å unless a doubt says otherwise, by our optimiser, in which a learned potential only chooses the next point. Each energy is then a single point from a fresh start, with its total moment held at a whole number. Where a closed shell on a slab had orbitals that polarise easily, or a narrow gap, a start with opposed moments was tried too, and a triplet if that won, if the gap was narrow or, in r²SCAN+rVV10, if one atom had filled and empty levels close together. A molecule with a small gap was tried at other total moments. Other methods began from r²SCAN+rVV10's moments, and on a slab kept an open shell's total. The lowest state is given, and that search can miss a lower one. The values in HSE06-D3(BJ), rev-vdW-DF2 and RPBE are such single points on r²SCAN+rVV10's structures, and not those methods' own minima or saddles. RPBE has no dispersion term, so can put a state that dispersion binds, as it does a large adsorbed molecule, far too high. Short launches in RPBE start each run, seed its spins, and print the charges of r²SCAN+rVV10's orbitals, which they then hold still. Their energies and forces, of which VASP can warn, aren't used. HSE06's exact exchange is on VASP's coarser grid (PRECFOCK = Fast), which by an estimate puts about 1% of such cases off by 0.02 to 0.05 eV, or over 10% of a small value.", "search": "Paths were searched with the potential PET-MAD (PET-MAD-S 1.6, learned from r²SCAN without spin), with D3(BJ) added. From 1 choice of reacting atoms it relaxed 172 poses with the bonds half made, tried to climb from 22 of them to saddles, and drove the bonds from 16 other starts, and found 8 paths, repeats included. 3 of the lowest paths were then tried in DFT. The record gives one that runs downhill from the gas if there is one, and otherwise the lowest, preferring those without side reactions. Each saddle has a negative curvature in DFT, and was followed down on both sides. A lower path, or another reaction altogether, may exist. Any barrier between the gas and the path's start wasn't searched for in DFT. Beside those counts, a second search from 31 new starts, with another learned potential, offered DFT two further paths. Paths that begin after some other reaction were refused. That was so for 6 of the first search's tries, so another reaction may come first. The lowest product was also sought by a second search, from new starts.", "clusters": "A value “on a cluster” is the slab's in HSE06-D3(BJ), plus the named method's less HSE06-D3(BJ)'s on H7F4NO3Si3, which is cut from each structure around the reacting atoms, with H on its 6 cut bonds. A gas is its own cluster. Those runs are PySCF's, all-electron and scalar-relativistic (X2C), with density fitting and no counterpoise correction. The functionals are in x2c-TZVPPall with added diffuse functions, and the VV10 and rVV10 terms are evaluated on densities that were converged without them. CCSD(T) is on restricted Hartree–Fock orbitals in x2c-TZVPPall, with a frozen core, and without the empty natural orbitals that MP2 and HSE06 hardly fill. MP2 adds those orbitals and the step to x2c-QZVPPall with diffuse functions, without extrapolating. Whatever the cluster leaves out, such as most of a molecule's binding by dispersion, stays the hybrid's. As a test of the cut, the change from r²SCAN+rVV10 to HSE06-D3(BJ) in the barrier differs by 0.18 eV between cluster and slab, or 19% of that value. In six steps of deposition, ωB97M-V's values on a cluster lay a mean 0.07 eV (6%) from its values on the whole slab in our DFT code, mostly binding more, and 0.19 eV (25%) for one adsorption.", "zero_point_terms": "They are harmonic, from the vibrations of 9 atoms at and around the reacting bonds, with all the others held. DFT's are from central differences of 0.03 Å, which soften the turning of an X–H, so that a free H₂'s or HF's reads up to about 200i cm⁻¹. "}, "known_errors": ["Where 17 saddles from the same search were set against experiments, mostly for small molecules on silicon and metals, r²SCAN+rVV10's energy from the gas was off by 0.38 eV on average (70% of their mean size), and too low in 16. Against seven measured activation energies of eliminations from silanes, halodisilanes and germanes in the gas, r²SCAN+rVV10 with zero-point terms was off by 0.18 eV on average (8%), and missed our mark on the changes between like reactions (0.28 eV off, or about 100% of their mean size). On those molecules ωB97M-V (7%) and CCSD(T) (5%) met our marks. The highest step of one atom's removal didn't predict the measured activation energies of eight whole etches of Si and SiO₂, and missed our mark. Three of those, all by halogens or their atoms, had a stage for which no path to a stable product was found, and the other five were off by 0.8 eV on average (about 80%). These checks, and any counts of repeated searches, are from calculations in our DFT code, another code. The quickest 26 of 28 steps that were searched afresh in both codes had the same sort of outcome, though in one a search found only a part of the path. Their r²SCAN+rVV10 barriers and other energies differed by a mean 0.018 eV (under 2%), and by at most 0.05 eV but for two reaction energies (0.13 and 0.28 eV), whose searches probably found different products. The other 2 weren't compared.", "In a random 44 steps with a whole barrier, a harder search from another seed moved that by a mean 0.04 eV (3%), and lowered no highest saddle by over 0.05 eV, but in two it found only a barrier 0.3 or 0.5 eV (5 or 48%) higher. Of eight with a partial or stray path, it lowered one by 1.05 eV (75% of those barriers' mean). Of 11 with no barrier, it gave a saddle in one. ", "Energies are electronic ones, extrapolated to no smearing, with no zero-point, thermal or entropy terms and no spin–orbit coupling. They hold for this slab and coverage, and the slab's size wasn't varied for this case.", "A surface that earlier steps prepared may not be in its lowest form. "], "doubts": ["In this step both of the molecule's halves form new bonds. A step in which one atom is taken and the rest escapes as a radical wasn't searched, and may be easier.", "Some of these results are doubtful; see the notes after them."], "reacting_bonds": {"mechanism_searched": "The reacting Si atom gains F, and the O atom from which it parts gains NO.", "site_and_mechanism": "directly", "bonds_to_form": ["Si85–F148", "O78–N149"], "bonds_to_break": ["F148–N149", "Si85–O78"]}, "outcome": "Two saddles were found on the path.", "values": [{"quantity": "barrier", "definition": "The energy of saddle 2 less that of intermediate 2. It's the path's largest rise from a minimum to a later saddle. Each method takes its own largest such value, among the sound states that it calculated, so in HSE06-D3(BJ), rev-vdW-DF2 and RPBE it's from the path's start to saddle 2.", "eV": {"r²SCAN+rVV10": 0.95, "CCSD(T) on a cluster": 1.1, "HSE06-D3(BJ)": 1.16, "rev-vdW-DF2": 0.92, "RPBE": 1.49, "ωB97M-V on a cluster": 1.19}, "agreement": "The slab's 3 methods with dispersion span 0.24 eV, or 25% of r²SCAN+rVV10's value.", "zero_point_term_to_add_eV": {"r²SCAN+rVV10": -0.01}}, {"quantity": "saddle's energy from the gas", "definition": "The energy of saddle 2 less that of the reactants apart. It's negative where the saddle lies below the gas's level.", "eV": {"r²SCAN+rVV10": 0.54, "CCSD(T) on a cluster": 0.78, "HSE06-D3(BJ)": 0.96, "rev-vdW-DF2": 0.67, "RPBE": 1.52, "ωB97M-V on a cluster": 0.96}, "agreement": "The slab's 3 methods with dispersion agree on the sign, and span 0.42 eV, or 78% of r²SCAN+rVV10's value. RPBE, without dispersion, has the same sign as r²SCAN+rVV10.", "zero_point_term_to_add_eV": {"r²SCAN+rVV10": 0.05}}, {"quantity": "reverse barrier", "definition": "The energy of saddle 2 less that of the path's end. It's the largest such rise on the way back from the path's end.", "eV": {"r²SCAN+rVV10": 0.67, "CCSD(T) on a cluster": 0.92, "HSE06-D3(BJ)": 1.11, "rev-vdW-DF2": 0.77, "RPBE": 1.6, "ωB97M-V on a cluster": 1.04}, "agreement": "The slab's 3 methods with dispersion span 0.44 eV, or 66% of r²SCAN+rVV10's value.", "zero_point_term_to_add_eV": {"r²SCAN+rVV10": 0.01}}, {"quantity": "largest rise", "definition": "Each method's own largest rise from one state to a later one, between the reactants and the products, among the states that it calculated. In r²SCAN+rVV10 it's from intermediate 2 to saddle 2.", "eV": {"r²SCAN+rVV10": 0.95, "CCSD(T) on a cluster": 1.1, "HSE06-D3(BJ)": 1.16, "rev-vdW-DF2": 0.92, "RPBE": 1.52, "ωB97M-V on a cluster": 1.19}, "agreement": "The slab's 3 methods with dispersion span 0.24 eV, or 25% of r²SCAN+rVV10's value.", "zero_point_term_to_add_eV": {"r²SCAN+rVV10": -0.01}}, {"quantity": "adsorption energy", "definition": "The energy of the path's start less that of the reactants apart. It's negative where the gas binds, before it reacts. Only places near the reacting sites were searched.", "eV": {"r²SCAN+rVV10": -0.3, "CCSD(T) on a cluster": -0.23, "HSE06-D3(BJ)": -0.2, "rev-vdW-DF2": -0.25, "RPBE": 0.03, "ωB97M-V on a cluster": -0.2}, "agreement": "The slab's 3 methods with dispersion agree on the sign, and span 0.10 eV, or 33% of r²SCAN+rVV10's value.", "zero_point_term_to_add_eV": {"r²SCAN+rVV10": 0.03}}, {"quantity": "reaction energy", "definition": "The energy of the products apart less that of the reactants apart. It's negative where the step releases energy. The surface after was relaxed from this path's end, and may not be in its lowest form.", "eV": {"r²SCAN+rVV10": 0.36, "CCSD(T) on a cluster": 0.27, "HSE06-D3(BJ)": 0.28, "rev-vdW-DF2": 0.28, "RPBE": -0.2, "ωB97M-V on a cluster": 0.35}, "agreement": "The slab's 3 methods with dispersion agree on the sign, and span 0.08 eV, or 22% of r²SCAN+rVV10's value. RPBE, without dispersion, has the opposite sign to r²SCAN+rVV10.", "zero_point_term_to_add_eV": {"r²SCAN+rVV10": 0.01}}, {"quantity": "reaction energy to the lowest product found", "definition": "The same equation's energy, to the lowest product of a separate search over sites and conformers, which a learned potential proposed and DFT relaxed. No path to that product was calculated. This case's series take this value. Its route or site: directly. In it O78 is bonded to N149 and Si66; N149 is bonded to O150 and O78.", "eV": {"r²SCAN+rVV10": 0.15, "HSE06-D3(BJ)": 0.12, "rev-vdW-DF2": 0.06, "RPBE": -0.44}, "agreement": "The slab's 3 methods with dispersion agree on the sign, and span 0.09 eV, or 60% of r²SCAN+rVV10's value. RPBE, without dispersion, has the opposite sign to r²SCAN+rVV10."}, {"quantity": "reaction energy before anything leaves", "definition": "The energy of the path's end less that of the reactants apart.", "eV": {"r²SCAN+rVV10": -0.13, "CCSD(T) on a cluster": -0.14, "HSE06-D3(BJ)": -0.14, "rev-vdW-DF2": -0.1, "RPBE": -0.08, "ωB97M-V on a cluster": -0.08}, "agreement": "The slab's 3 methods with dispersion agree on the sign, and span 0.04 eV, or 31% of r²SCAN+rVV10's value. RPBE, without dispersion, has the same sign as r²SCAN+rVV10.", "zero_point_term_to_add_eV": {"r²SCAN+rVV10": 0.03}}, {"quantity": "desorption energy of what leaves", "definition": "The energy of the products apart less that of the path's end. It includes the surface's relaxation afterwards, and no barrier to it was searched for. In r²SCAN+rVV10 its surface after the step lies 0.22 eV above the lowest product found, so a better way to the gas may need up to that much less.", "eV": {"r²SCAN+rVV10": 0.49, "CCSD(T) on a cluster": 0.41, "HSE06-D3(BJ)": 0.42, "rev-vdW-DF2": 0.38, "RPBE": -0.12, "ωB97M-V on a cluster": 0.42}, "agreement": "The slab's 3 methods with dispersion agree on the sign, and span 0.11 eV, or 22% of r²SCAN+rVV10's value. RPBE, without dispersion, has the opposite sign to r²SCAN+rVV10.", "zero_point_term_to_add_eV": {"r²SCAN+rVV10": -0.02}}], "rate_constants": {"about": "log₁₀ of rates in s⁻¹ over one saddle at one site, by harmonic transition-state theory. Each takes its method's energies, and r²SCAN+rVV10's quantum vibrations of the atoms that the zero-point terms cover, with those under 50 cm⁻¹ raised to that. The spread is that of the methods with dispersion. It isn't the whole error, since tunnelling, other paths, anharmonic motion and the other atoms' entropy are left out. None is given where a barrier is too low for the theory, or from a molecule that the method binds by under 3kT. They haven't been checked against measurements, and aren't rates of growth or etching.", "tables": [{"of": "From the gas over saddle 2. It's for a free site and an ideal gas at 1 Torr, and holds while adsorbed molecules mostly desorb again. None is given where they would mostly fill the site.", "rates": [{"celsius": 25, "log10_per_second": {"r²SCAN+rVV10": -9.9, "CCSD(T) on a cluster": -13.9, "HSE06-D3(BJ)": -17.0, "rev-vdW-DF2": -12.1, "RPBE": -26.3, "ωB97M-V on a cluster": -17.0}, "spread_in_decades": 7.1}, {"celsius": 250, "log10_per_second": {"r²SCAN+rVV10": -5.5, "CCSD(T) on a cluster": -7.7, "HSE06-D3(BJ)": -9.5, "rev-vdW-DF2": -6.7, "RPBE": -14.9, "ωB97M-V on a cluster": -9.5}, "spread_in_decades": 4.0}, {"celsius": 600, "log10_per_second": {"r²SCAN+rVV10": -2.9, "CCSD(T) on a cluster": -4.3, "HSE06-D3(BJ)": -5.4, "rev-vdW-DF2": -3.7, "RPBE": -8.6, "ωB97M-V on a cluster": -5.4}, "spread_in_decades": 2.5}]}, {"of": "From intermediate 2 over saddle 2. In rev-vdW-DF2 another of the path's rises is larger, so there the step can be slower than this. ", "rates": [{"celsius": 25, "log10_per_second": {"r²SCAN+rVV10": -2.9, "CCSD(T) on a cluster": -5.4, "HSE06-D3(BJ)": null, "rev-vdW-DF2": -1.3, "RPBE": null, "ωB97M-V on a cluster": -7.1}}, {"celsius": 250, "log10_per_second": {"r²SCAN+rVV10": 4.0, "CCSD(T) on a cluster": 2.6, "HSE06-D3(BJ)": null, "rev-vdW-DF2": null, "RPBE": null, "ωB97M-V on a cluster": 1.6}}, {"celsius": 600, "log10_per_second": {"r²SCAN+rVV10": 7.7, "CCSD(T) on a cluster": 6.8, "HSE06-D3(BJ)": null, "rev-vdW-DF2": null, "RPBE": null, "ωB97M-V on a cluster": null}}]}, {"of": "Backwards from the path's end over saddle 2. The molecule can desorb instead, so this doesn't rank gases by how readily they react.", "rates": [{"celsius": 25, "log10_per_second": {"r²SCAN+rVV10": -0.6, "CCSD(T) on a cluster": -4.7, "HSE06-D3(BJ)": -7.9, "rev-vdW-DF2": -2.2, "RPBE": null, "ωB97M-V on a cluster": -6.7}, "spread_in_decades": 7.3}, {"celsius": 250, "log10_per_second": {"r²SCAN+rVV10": 4.4, "CCSD(T) on a cluster": 2.0, "HSE06-D3(BJ)": 0.2, "rev-vdW-DF2": 3.4, "RPBE": null, "ωB97M-V on a cluster": 0.8}, "spread_in_decades": 4.2}, {"celsius": 600, "log10_per_second": {"r²SCAN+rVV10": 7.0, "CCSD(T) on a cluster": 5.6, "HSE06-D3(BJ)": 4.5, "rev-vdW-DF2": 6.4, "RPBE": null, "ωB97M-V on a cluster": 4.9}, "spread_in_decades": 2.5}]}]}, "notes": ["Where two minima follow each other on the path, the saddle between them wasn't located. They can differ in conformation or in bonding."], "states": {"about": "All of these are r²SCAN+rVV10's, unless a key names another method. An atom's number is its place in the cell, and a bonded neighbour is any atom within about 1.3 times the sum of the covalent radii, which at a saddle can be a mere contact. Energies count from the surface before the step, with any arriving gas far away. An imaginary wavenumber is from DFT's curvature along a direction that the optimiser's model gave, so its size is roughly a lower limit. Stiff vibrations are the harmonic ones above 1300 cm⁻¹, of the atoms around the reacting bonds alone. A slab's gap and edges are those of the whole thin slab at its k-points, surface states and underside included, so they aren't the material's own. Where a molecule has no bound empty level, its LUMO is a state of its box. The dipole is the whole cell's, and is positive where its positive end is on top. Bader's charges are from VASP's smooth valence density, in basins that critic2 found, and in tests lay up to 0.23 e from those of our DFT code (about 6% of Si's, and 10% of H's). ", "in_order": [{"state": "the surface before the step", "is": "a minimum", "lengths_Å": {"Si85–O78": 1.58}, "bonded_neighbours_Å": {"O78": "Si85 1.58, Si66 1.62", "Si85": "F145 1.57, F146 1.58, F144 1.60, O78 1.58"}, "bader_charges_e": {"O78": -1.63, "Si85": 3.28}, "gap_eV": {"r²SCAN+rVV10": 6.26, "HSE06-D3(BJ)": 7.45}, "band_edges_from_the_vacuum_eV": {"r²SCAN+rVV10": {"highest_filled": -8.18, "lowest_empty": -1.93}, "HSE06-D3(BJ)": {"highest_filled": -9.12, "lowest_empty": -1.67}}, "dipole_e_Å": -0.07, "angles_deg": {"Si85–O78–Si66": 161}}, {"state": "the arriving gas", "is": "a molecule of NOF", "lengths_Å": {"F148–N149": 1.54}, "stiff_vibrations_per_cm": [1976], "bonded_neighbours_Å": {"F148": "N149 1.54", "N149": "O150 1.13, F148 1.54"}, "bader_charges_e": {"F148": -0.39, "N149": 0.9}, "homo_lumo_gap_eV": {"r²SCAN+rVV10": 4.02, "HSE06-D3(BJ)": 5.59}}, {"state": "the path's start", "is": "a minimum", "energy_eV": -0.3, "lengths_Å": {"Si85–F148": 4.02, "O78–N149": 4.11, "F148–N149": 1.65, "Si85–O78": 1.58}, "stiff_vibrations_per_cm": [2077], "bonded_neighbours_Å": {"O78": "Si85 1.58, Si66 1.63", "Si85": "F146 1.56, F145 1.59, F144 1.60, O78 1.58", "F148": "N149 1.65", "N149": "O150 1.12, F148 1.65"}, "bader_charges_e": {"O78": -1.62, "Si85": 3.28, "F148": -0.47, "N149": 0.99, "sum over the atoms from the gas": -0.01}, "gap_eV": {"r²SCAN+rVV10": 3.17, "HSE06-D3(BJ)": 4.73}, "dipole_e_Å": 0.15}, {"state": "saddle 1", "is": "a saddle", "energy_eV": -0.19, "lengths_Å": {"Si85–F148": 2.27, "O78–N149": 4.28, "F148–N149": 1.86, "Si85–O78": 1.59}, "angles_deg": {"N149–F148–Si85": 145, "O78–Si85–F148": 78, "F148–N149–O78": 12, "Si85–O78–N149": 67}, "stiff_vibrations_per_cm": [2157], "bonded_neighbours_Å": {"O78": "Si85 1.59, Si66 1.62", "Si85": "F146 1.57, F144 1.60, F145 1.61, F148 2.27, O78 1.59", "F148": "Si85 2.27", "N149": "O150 1.10"}, "bader_charges_e": {"O78": -1.61, "Si85": 3.29, "F148": -0.63, "N149": 1.04}, "gap_eV": {"r²SCAN+rVV10": 2.65, "HSE06-D3(BJ)": 4.04}, "dipole_e_Å": 0.41}, {"state": "intermediate 1", "is": "a minimum", "energy_eV": -0.35, "lengths_Å": {"Si85–F148": 1.77, "O78–N149": 4.51, "F148–N149": 2.3, "Si85–O78": 1.63}}, {"state": "intermediate 2", "is": "a minimum", "energy_eV": -0.4, "lengths_Å": {"Si85–F148": 1.7, "O78–N149": 2.91, "F148–N149": 2.51, "Si85–O78": 1.7}, "stiff_vibrations_per_cm": [2238], "bonded_neighbours_Å": {"O78": "Si66 1.58, Si85 1.70", "Si85": "F145 1.64, F146 1.66, F144 1.67, F148 1.70, O78 1.70, O77 2.10", "F148": "Si85 1.70", "N149": "O150 1.09"}, "bader_charges_e": {"O78": -1.61, "Si85": 3.31, "F148": -0.84, "N149": 1.08}, "gap_eV": {"r²SCAN+rVV10": 1.79, "HSE06-D3(BJ)": 3.14}, "dipole_e_Å": 0.16, "other_bonds_since_the_reactants": "O77–Si85 formed"}, {"state": "saddle 2", "is": "a saddle", "energy_eV": 0.54, "lengths_Å": {"Si85–F148": 1.57, "O78–N149": 2.01, "F148–N149": 2.81, "Si85–O78": 2.59}, "angles_deg": {"N149–F148–Si85": 98, "O78–Si85–F148": 77, "F148–N149–O78": 66, "Si85–O78–N149": 94}, "stiff_vibrations_per_cm": [2139], "bonded_neighbours_Å": {"O78": "Si66 1.63", "Si85": "F144 1.57, F145 1.57, F148 1.57, F146 1.59", "F148": "Si85 1.57", "N149": "O150 1.10"}, "bader_charges_e": {"O78": -1.31, "Si85": 3.29, "F148": -0.84, "N149": 0.97}, "gap_eV": {"r²SCAN+rVV10": 2.84, "HSE06-D3(BJ)": 4.09}, "dipole_e_Å": 0.09}, {"state": "intermediate 3", "is": "a minimum", "energy_eV": -0.04, "lengths_Å": {"Si85–F148": 1.57, "O78–N149": 1.44, "F148–N149": 3.63, "Si85–O78": 4.98}}, {"state": "the path's end", "is": "a minimum", "energy_eV": -0.13, "lengths_Å": {"Si85–F148": 1.57, "O78–N149": 1.41, "F148–N149": 3.12, "Si85–O78": 5.17}, "stiff_vibrations_per_cm": [1697], "bonded_neighbours_Å": {"O78": "N149 1.41, Si66 1.68", "Si85": "F146 1.56, F144 1.56, F145 1.56, F148 1.57", "F148": "Si85 1.57", "N149": "O150 1.18, O78 1.41"}, "bader_charges_e": {"O78": -0.97, "Si85": 3.29, "F148": -0.84, "N149": 0.7}, "gap_eV": {"r²SCAN+rVV10": 3.45, "HSE06-D3(BJ)": 5.04}, "dipole_e_Å": -0.12}, {"state": "the surface after the step", "is": "a minimum", "lengths_Å": {"O78–N149": 1.42}, "stiff_vibrations_per_cm": [1710], "bonded_neighbours_Å": {"O78": "N149 1.42, Si66 1.68", "N149": "O150 1.18, O78 1.42"}, "bader_charges_e": {"O78": -0.97, "N149": 0.7}, "gap_eV": {"r²SCAN+rVV10": 3.45, "HSE06-D3(BJ)": 5.03}, "band_edges_from_the_vacuum_eV": {"r²SCAN+rVV10": {"highest_filled": -7.75, "lowest_empty": -4.3}, "HSE06-D3(BJ)": {"highest_filled": -8.66, "lowest_empty": -3.62}}, "dipole_e_Å": -0.09}, {"state": "the leaving gas", "is": "a molecule of SiF₄", "lengths_Å": {"Si85–F148": 1.56}, "bonded_neighbours_Å": {"Si85": "F146 1.56, F145 1.56, F144 1.56, F148 1.56", "F148": "Si85 1.56"}, "bader_charges_e": {"Si85": 3.3, "F148": -0.82}, "homo_lumo_gap_eV": {"r²SCAN+rVV10": 10.5, "HSE06-D3(BJ)": 11.51}}]}, "structures": {"about": "Positions in Å of the reacting groups and the atoms that hold them, with the vacuum along +z. The minima and saddles are r²SCAN+rVV10's. The slab is periodic in its plane, so two bonded atoms may be printed a cell apart.", "the path's start": "Si66 4.15 0.98 12.52; O78 3.78 0.00 13.77; Si85 2.99 -0.80 14.88; F144 4.00 -0.91 16.12; F145 2.80 -2.33 14.54; F146 1.73 -0.17 15.55; F148 2.93 2.40 17.32; N149 4.47 1.80 17.40; O150 4.97 2.22 18.30", "saddle 1": "Si66 4.15 0.90 12.52; O78 3.84 -0.22 13.66; Si85 3.14 -0.76 14.98; F144 4.11 -1.09 16.21; F145 2.78 -2.28 14.62; F146 1.80 -0.17 15.54; F148 3.81 1.31 15.63; N149 4.47 2.31 17.05; O150 3.65 2.94 17.45", "saddle 2": "Si66 4.27 1.03 12.66; O78 3.99 0.31 14.11; Si85 2.56 -1.32 15.52; F144 3.72 -1.06 16.55; F145 3.13 -2.17 14.34; F146 1.62 -2.39 16.23; F148 1.66 -0.04 15.46; N149 3.73 1.87 15.35; O150 3.70 1.51 16.40", "the path's end": "Si66 4.21 1.01 12.49; O78 4.08 -0.16 13.69; Si85 0.35 -0.68 17.23; F144 1.33 -0.74 18.44; F145 0.63 -1.92 16.31; F146 -1.11 -0.70 17.77; F148 0.65 0.66 16.46; N149 3.16 -0.04 14.75; O150 3.39 -0.85 15.58"}, "notes_on_the_results": {"doubts": ["Another proposed path, which might be lower, came to nothing in DFT. The etchant had already reacted where the path began."]}, "run_times": ["search for the lowest product with the learned potential PET-MAD and D3(BJ), 2 runs (147 to 150 atoms): 657 to 991 s each on 16 vCPUs (AMD EPYC).", "relaxations with the learned potential PET-MAD and D3(BJ) (147 atoms): 961 s on 8 vCPUs (AMD EPYC).", "search for the step's paths with the learned potential PET-MAD and D3(BJ) (150 atoms): 7,501 s on 16 vCPUs (AMD EPYC).", "starts for a second search with the learned potential PET-MAD and D3(BJ) (150 atoms): 530 s on 8 vCPUs (AMD EPYC).", "searches for saddles and their ends with a learned potential, and not DFT (150 atoms): 214 s on one shared H100.", "single points on a second search's paths with the learned potential PET-MAD and D3(BJ) (150 atoms): 349 s on 4 vCPUs (AMD EPYC).", "first guesses at the step's saddles with the learned potential PET-MAD and D3(BJ) (150 atoms): 498 s on 16 vCPUs (Intel Xeon).", "relaxations with a learned potential, and not DFT (145 atoms): 27 s on one shared H100.", "checks of the proposed structures with the learned potential PET-MAD and D3(BJ) (150 atoms): 71 s on 8 vCPUs (AMD EPYC).", "single points of a molecule or a capped cluster in HSE06-D3(BJ), ωB97M-V, r²SCAN+rVV10, in a triple-zeta basis, in PySCF, 4 runs (3 to 15 atoms): 19 to 98 s each on 8 vCPUs (AMD EPYC, Intel Xeon).", "CCSD(T) of a molecule or a capped cluster in a triple-zeta basis, with MP2 in a quadruple-zeta one, in PySCF, 6 runs (15 to 18 atoms): 386 to 4,403 s each on 16 vCPUs (AMD EPYC, Intel Xeon).", "CCSD(T) of a molecule or a capped cluster in a triple-zeta basis, with MP2 in a quadruple-zeta one, in PySCF, 3 runs (3 to 13 atoms): 12 to 185 s each on 8 vCPUs (AMD EPYC, Intel Xeon).", "single points of a molecule or a capped cluster in HSE06-D3(BJ), ωB97M-V, r²SCAN+rVV10, in a triple-zeta basis, in PySCF, 5 runs (18 atoms): 131 to 249 s each on 16 vCPUs (AMD EPYC, Intel Xeon)."]}